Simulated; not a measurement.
{"formula": "Pd2CuAl", "space_group": "Fm-3m", "property": "optical response and colour of a metal", "method": {"name": "r²SCAN", "program": "dft", "known_error": "In our tests on 21 metals, its reflectance near 633 nm missed the measured one by 4 percentage points in the median, but by 19 to 28 in copper, TiN and AuAl₂, and in an earlier test by 38 in VN."}, "notes": ["The spectrum is that of independent particles, without local fields or spin–orbit coupling. The free electrons' damping isn't calculated, but taken as 0.1 eV. The transitions between bands are smeared by 0.1 eV, and their lifetimes, which would smooth peaks and dips, are left out.", "A reflectance is a flat surface's at normal incidence, and the colour is that of its mirror reflection in daylight. They and ε are means over polarisations. The film is free-standing and has that mean ε, and the sunlight is AM1.5G. The sphere is far smaller than the wavelength, and a value for a range is a mean over photon energy.", "r²SCAN puts the filled d bands of Cu too high, so any transitions from them begin too low, in a true metal by some tenths of an eV.", "The lowest plasmon is taken as the first energy at which ε₁ rises through zero with an ε₂ under 2, or under 5 if that zero is sharp. The strongest peak of energy loss can lie far higher. Over 8 eV ε₁ often grazes zero, so the plasmon can be many eV wide, and another zero could have counted. Its energy hasn't been tested against measurement."], "caution": "The crystal's structure or ground state is in some doubt; see the notes after the results.", "structure": {"cell": {"a": 6.011}, "sites": [["Pd", "8c", 0.25, 0.25, 0.25], ["Cu", "4a", 0, 0, 0], ["Al", "4b", 0.5, 0.5, 0.5]], "relaxed_in": "r²SCAN", "starting_structure": "a calculated one from the Materials Project"}, "values": {"unscreened_plasma_energy_of_free_electrons_eV": 7.41, "lowest_plasmon_eV": 15.52, "interband_onset_eV": null, "reflectance_percent": {"450 nm": 46, "550 nm": 57, "633 nm": 61, "650 nm": 62}, "permittivity_at_633_nm": {"ε1": -7.2, "ε2": 11}, "interband_ε2": {"0.5 eV": 38, "0.75 eV": 21, "1 eV": 10, "1.25 eV": 5.9, "1.5 eV": 6.3, "2 eV": 10, "3 eV": 7.6, "5 eV": 6.0}, "plasmonic_quality_−ε1/ε2_at_633_nm": 0.67, "colour_CIELAB": {"L*": 80, "a*": 0, "b*": 10, "C*": 10}, "sunlight_absorbed_by_an_opaque_piece_percent": 30, "daylight_through_a_10_nm_film_percent": 39, "absorption_of_a_small_sphere_in_water_um2_per_um3": {"400 to 700 nm": 29, "700 to 1350 nm": 5.1}, "mean_interband_ε2_from_800_to_2500_nm": 14}, "ground_state": {"method": "r²SCAN", "program": "dft", "energy_above_hull_meV_per_atom": 13, "magnetic_order": "none"}, "notes_on_the_results": {"notes": ["The mean ε₁ first rises through zero at 4.23 eV, but with an ε₂ of 4.9 that is too damped to count as a plasmon. With such a loss a zero counts only if its width is under a fifth of its energy, and this one's width is 3.28 eV. The lowest zero that is sharp, or has little loss, is the plasmon at 15.52 eV.", "Up to 8 eV, the mean ε₂ of the transitions between bands has local peaks of 38 at 0.5 eV, 10 at 1.9 eV and 7.0 at 5.2 eV. It is already over 1 at 0.3 eV, the lowest energy that is looked at, so no onset is given. A clear window, in which it stays under 1 just above the plasmon, is looked for only where the plasmon lies under 5 eV.", "Between 0.5 and 5 eV, a small sphere of it in water absorbs with its most prominent peak at 4.12 eV, where its cross-section for each volume is 61 μm² per μm³ and ε is −0.30 + 5.2i. The sphere's plasmon needs ε₁ near −3.5 and a small ε₂.", "The remaining notes are on the crystal's structure and ground state.", "The crystal lies 13 meV per atom above another structure of this formula, one from OQMD in space group I4/mmm."]}, "run_times": {"this_property": ["r²SCAN single point with independent-particle optics (4 atoms, 10×10×10 k-mesh, 59 bands, k·p interpolation between the k-points): 22 s on 4 vCPUs (AMD EPYC)."]}}